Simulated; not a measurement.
{"step": "Pt(CH2CHCH2)2* → Pt(CH2CHCH2)* + CH2CHCH2*", "covered_by": "H*, 4 in the cell, or 2.5 a nm²", "face": "PtSi(011)", "about": "Part of a network of reactions for the thermal atomic layer deposition of PtSi on itself. The slab was cut from the crystal at rev-vdW-DF2's lattice (a = 5.657, b = 3.626, c = 5.967 Å), and is 8.2 Å thick, with its lowest 50% of atoms held and Si outermost. In rev-vdW-DF2 it had the lowest surface energy of 37 endings of 9 low-index faces that aren't polar, each in its smallest cell, at chemical potentials midway between those of the film's equilibria with its two neighbouring solids. In rev-vdW-DF2's tests of this slab with Cl, CO and an adatom, a finer k-mesh than the energies' moved an energy of adsorption by up to 0.02 eV (1.4%), and more held layers by 0.11 eV (9.7%), where the percentages are of those energies' mean size.", "method": "Plane-wave PAW DFT in our DFT code. rev-vdW-DF2 made the structures and vibrations, from starts that learned potentials proposed, and r²SCAN+rVV10, optB88-vdW and RPBE are single points on those structures. optB88-vdW is close kin to rev-vdW-DF2, so their agreement shows little. RPBE has no dispersion, so it binds large fragments too weakly, to the slab and to each other. A star marks what is adsorbed. Energies are electronic, with no zero-point energy unless they say so. PET-MAD ran with D3 dispersion. The slab is Pt48Si48, with its lowest 48 atoms held, in a cell of 1.58 nm² by 25 Å, with a dipole correction. Its k-mesh is 2×2 shifted for structures and 2×2 shifted for energies, which are extrapolated from a Gaussian smearing of 0.2 eV. Each energy had a search for lower electronic states. rev-vdW-DF2's also tested for a magnet, and the other methods have spin only where it found one. In a bond or a structure the slab's atoms are marked (s) and the layer's (l), and z is from the slab's highest atom under the layer alone. Atoms count as bonded within 1.22 times the sum of their covalent radii plus 0.1 Å, and hollows of different stacking aren't told apart. Wavenumbers are with the slab held still, so by the reduced mass the stretch of a bond to one of its atoms is too low, by up to about half where that atom is much the lighter. The layer is held still too, so the stretch of a heavy atom's bond to one of its light atoms can be several times too low. The layer's copies are spectators, and whatever the equation names is added to them. Every structure has that same count, which stay whole on the slab but are arranged anew, and its energy is taken against the layer alone, as its own search arranged it, which needn't be the lowest way. What is added can squeeze the spectators into the rest of a small cell, which can cost more than on a wide face at this coverage. Only a metal atom that is added, bare or in a complex, may bond to spectators, and not if one of its ligands is their like. Any other bond to one counts as another species, and so as another step. Whether such a layer would form, or last at a process's temperature, isn't tested here. Each reactant and product is at its lowest found, in a cell of its own with the whole layer. But Pt(CH2CHCH2)2* was sought by landing the free molecule, so a lower form may lie behind a barrier. A path may pass through such a form, and the values still count from the given one.", "the_layer_alone_in_rev-vdW-DF2": {"copies_by_their_bonds": {"H to 1 Si": 4}}, "search": "The learned potential PET-MAD began 32 scans, tried tops in 80 further arrangements of the spectators, and refined the lowest. DFT tried 3 of its lowest paths, and a lower one may exist. Moves between sites, of the spectators too, are taken to be faster than the step.", "known_errors": ["Against 15 barriers of small molecules on Ru, Rh, Ir and NiAl, derived from measurements (three are those of functionals that match molecular beams, one of them RPBE), the mean absolute error was 0.41 eV (46% of the mean size) in rev-vdW-DF2, 0.50 (55%) in r²SCAN+rVV10, 0.35 (39%) in optB88-vdW and 0.16 (18%) in RPBE. On average rev-vdW-DF2 put the 7 from the gas 0.56 eV (77%) too low, the 5 splittings on the surface 0.29 eV (31%) too low and the 3 recombinations 0.28 eV (22%) too high. In rev-vdW-DF2, 29 differences between them of over 0.2 eV (0.87 on average) were 58% off, and 86% had the right sign. So rev-vdW-DF2 missed our pass mark (0.2 eV and 25%, with differences under 50% off and 85% right in sign). RPBE met it. Trends between faces are barely tested. No measured case had a halogen, a precursor or a large ligand, or was on Mo or a silicide.", "In all 26 whole reactions that were checked against tabulated enthalpies (of metal halides, carbonyls and RuO₄), all four methods put the way from the gaseous precursor to the film too far uphill, by a mean 1.6 to 1.9 eV a molecule (47% to 57% of the mean size). Their spread doesn't show this error, and how it's shared among the steps is unknown.", "That check is of clean faces. Among spectators only two values were checked, water's binding among O on Ru and CO's barrier to burning among O on Rh (with 0.44 of a layer, against the measured 0.5), and the mean absolute error was 0.18 eV (20% of the mean size) in rev-vdW-DF2, 0.33 (37%) in r²SCAN+rVV10, 0.18 (21%) in optB88-vdW and 0.27 (30%) in RPBE. These are too few for a pass.", "A lower arrangement may exist. A fragment that is no step's reactant has seldom had such a start.", "Of 161 random states and tops on covered faces, a search twice as long from another seed found one lower by over 0.1 eV for 29 (18%), by 1.12 eV at most, and only a higher one for 25. It found one for 1 of the 2 that had none.", "In 14 random cases with no spin in the narrower cells, VASP's r²SCAN+rVV10 gave the saddles' heights over their two ends within 0.008 eV of this program's on average (1.0% of their mean size), and 0.04 eV at worst."], "outcome": "The top is a saddle that was converged on DFT's forces, with a negative curvature along its mode. DFT relaxations from its two sides gave the structures before and after it. Those could stop at 0.05 eV/Å, so either may be a shelf and no true minimum. The saddle's mode hardly changes the reacting Pt–C distance, so it's mainly another motion, such as a turn, a slide or an approach to the slab.", "top_above_the_reactants_eV": {"covered": {"rev-vdW-DF2": 0.43, "r²SCAN+rVV10": 0.48, "optB88-vdW": 0.34, "RPBE": 0.25, "range": "0.23 eV, 61% of their mean size (0.14 eV without RPBE)"}, "clean": {"rev-vdW-DF2": 0.56, "r²SCAN+rVV10": 0.57, "optB88-vdW": 0.51, "RPBE": 0.4}}, "top_above_the_free_molecule_eV": {"covered": {"rev-vdW-DF2": -3.34, "r²SCAN+rVV10": -3.85, "optB88-vdW": -3.45, "RPBE": -2.05, "range": "1.80 eV, 57% of their mean size (0.51 eV without RPBE)", "signs": "agree"}, "clean": {"rev-vdW-DF2": -3.32, "r²SCAN+rVV10": -3.88, "optB88-vdW": -3.42, "RPBE": -2.01}}, "rise_of_the_top_from_the_clean_face_eV": {"rev-vdW-DF2": -0.02, "r²SCAN+rVV10": 0.03, "optB88-vdW": -0.03, "RPBE": -0.03, "range": "0.06 eV, of values near zero (0.06 eV without RPBE)", "signs": "too near zero to tell"}, "entrance": "PET-MAD pressed the molecule through the layer onto the slab and lifted it off in several ways, and DFT relaxed only the highest point of the lowest one or two, with the height of its centre held and springs that keep its bonds from stretching far, which can raise it. A point whose layer then moved by over 0.8 Å is passed over, so the easiest way in may be lower. It lay 4.0 Å from the slab, and at -0.19 eV against the free molecule in rev-vdW-DF2. So no clear barrier over the gas was seen, but the potential may hide one further in.", "rates": {"about": "By transition-state theory, at kT/h over the highest in free energy of the top and the two sides, with no tunnelling, diffusion or count of equivalent paths. Where two fragments meet, a constant is per site, and is to be multiplied by both coverages. The adsorbate's atoms vibrate harmonically on a rigid slab, with imaginary modes and those under 50 cm⁻¹ raised to that, which understates the entropy of what is loosely bound. They leave out the layer's own vibrations and the entropy of its arrangements. The products apart have no energy here, so no rise to them is counted.", "°C": [200, 300, 400], "forward": {"rev-vdW-DF2_zero_point_change_to_the_top_eV": -0.04, "rev-vdW-DF2_prefactor_over_the_top_at_300_°C_per_s": "3.0e+13", "log10_rate_constant_per_s": {"rev-vdW-DF2": [9.3, 10.1, 10.7], "r²SCAN+rVV10": [8.8, 9.6, 10.3], "optB88-vdW": [10.2, 10.8, 11.3], "RPBE": [11.2, 11.6, 12.0], "range": [2.4, 2.0, 1.7], "range_without_RPBE": [1.4, 1.2, 1.0]}}, "from_the_gas": {"about": "Of an ideal gas that is trapped at every collision, and then either leaves or takes this step, on 15 sites a nm². It assumes a free way to where the path begins, which may be a ready hole in the layer, so the real chance may be orders of magnitude lower.", "collisions_per_site_and_s_at_10_Pa": [4800.0, 4400.0, 4100.0], "log10_chance_per_collision_if_the_way_in_is_free": {"rev-vdW-DF2": [0.0, 0.0, 0.0], "r²SCAN+rVV10": [0.0, 0.0, 0.0], "optB88-vdW": [0.0, 0.0, 0.0], "RPBE": [0.0, 0.0, 0.0], "range": [0.0, 0.0, 0.0], "range_without_RPBE": [0.0, 0.0, 0.0]}}}, "in_rev-vdW-DF2": {"apart": {"Pt(CH2CHCH2)2*": "Pt to 2 Pt and 1 Si; C to 1 Si (×2)"}, "along_the_path": {"before": {"eV_against_the_top_on_the_structures_mesh": -0.35, "parting_Pt1–C13_Å": 2.34, "bonded": "Pt to 1 Pt and 1 Si; C to 1 Si (×2)"}, "top": {"eV_against_the_top_on_the_structures_mesh": 0.0, "parting_Pt1–C13_Å": 3.16, "bonded": "Pt to 2 Pt and 1 Si; C to 1 Si (×2)"}, "after": {"eV_against_the_top_on_the_structures_mesh": -0.11, "parting_Pt1–C13_Å": 4.0, "bonded": "Pt to 2 Pt and 1 Si; C to 1 Si (×2)"}}, "at_the_top": {"bonds_to_the_slab_Å": {"Pt1–Si(s)": [2.29], "Pt1–Pt(s)": [2.81, 2.82], "C7–Si(s)": [1.92], "C15–Si(s)": [1.92]}, "own_bonds_Å": {"Pt1–C2": 2.14, "Pt1–C5": 2.22, "C2–C5": 1.41, "C5–C7": 1.5, "C10–C13": 1.34, "C13–C15": 1.49}, "bader_charge_e": -1.52, "bader_charges_e": {"Pt1": -0.37, "C2": -0.1, "C5": -0.03, "C7": -0.61, "C10": -0.05, "C13": -0.04, "C15": -0.62}, "work_function_eV": {"the_layer_alone": 4.96, "with_it": 4.39}, "wavenumbers_cm-1": "69i 53 63 72 101 101 132 134 159 215 235 321 371 382 417 457 576 665 703 711 745 879 888 905 922 962 975 1005 1015 1101 1108 1171 1175 1223 1276 1357 1379 1390 1407 1468 1619 2910 2932 2953 2978 2989 3001 3024 3035 3094 3119", "to_the_nearest_spectators_Å": ["H17–H(l) 2.94", "Pt1–H(l) 3.65", "H12–H(l) 3.67"], "structure_Å": "Pt1 0.00 0.00 1.37; C2 -0.59 -0.79 3.27; H3 -1.63 -0.50 3.44; H4 0.13 -0.50 4.05; C5 -0.31 -1.91 2.46; H6 0.69 -2.36 2.55; C7 -1.32 -2.80 1.81; H8 -1.35 -3.77 2.33; H9 -2.33 -2.36 1.84; C10 0.23 3.45 2.72; H11 -0.70 3.09 3.16; H12 0.27 4.51 2.43; C13 1.28 2.64 2.54; H14 1.19 1.59 2.84; C15 2.58 3.03 1.92; H16 3.42 2.48 2.37; H17 2.77 4.10 2.04; Pt(s) -0.74 -0.98 -1.17; Pt(s) 0.76 1.47 -0.90; Si(s) 1.66 -0.73 -0.02; Si(s) -0.93 -3.20 -0.03; Si(s) 2.74 2.70 0.03; H(l) 5.48 5.06 1.43; H(l) -2.97 2.11 1.43; H(l) 0.68 8.02 1.44"}}, "run_times": ["a search for a fragment's layers with the learned potential PET-MAD (133 atoms): 5,691 s on 16 vCPUs (AMD EPYC).", "anneals by molecular dynamics, and relaxations with a learned potential, and not DFT (100 atoms): 104 s on one shared H100.", "relaxations with a learned potential, and not DFT (100 atoms): 1 s on one shared H100.", "rev-vdW-DF2 relaxation of a slab in our DFT code, 4 runs (100 atoms): 81 to 150 s each on 16 vCPUs (AMD EPYC).", "rev-vdW-DF2 single point on a slab in our DFT code, with a search for lower electronic states, 4 runs (100 to 117 atoms): 39 to 384 s each on 16 vCPUs (AMD EPYC).", "a search for a fragment's poses with the learned potential PET-MAD (113 atoms): 1,345 s on 16 vCPUs (AMD EPYC).", "a search for a step's saddles with the learned potential PET-MAD, 2 runs (113 to 117 atoms): 1,325 to 2,072 s each on 16 vCPUs (Intel Xeon).", "a search for a fragment's poses among spectators with the learned potential PET-MAD (117 atoms): 805 s on 16 vCPUs (AMD EPYC).", "rev-vdW-DF2 search for a saddle and its ends in our DFT code, with the learned potential PET-MAD choosing the steps (117 atoms): 993 s on 16 vCPUs (AMD EPYC).", "r²SCAN+rVV10 single point on a slab in our DFT code, with a search for lower electronic states, 2 runs (100 to 117 atoms): 139 to 267 s each on 16 vCPUs (AMD EPYC, Intel Xeon).", "optB88-vdW single point on a slab in our DFT code, with a search for lower electronic states, 2 runs (100 to 117 atoms): 55 to 142 s each on 16 vCPUs (AMD EPYC, Intel Xeon).", "RPBE single point on a slab in our DFT code, with a search for lower electronic states, 2 runs (100 to 117 atoms): 44 to 55 s each on 16 vCPUs (Intel Xeon).", "rev-vdW-DF2 force constants of an adsorbate by finite differences in our DFT code, 3 runs (117 atoms): 753 to 1,161 s each on 16 vCPUs (AMD EPYC, Intel Xeon)."]}